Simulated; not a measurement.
{"formula": "NbPd2", "space_group": "Immm", "property": "vacancy", "of": {"defect": "Nb vacancy", "charge": 0}, "method": {"name": "r²SCAN supercell, relaxed in a fixed cell", "program": "dft", "known_error": "In 25 pure metals the vacancy's energy was 0.3 eV from the measured one on average and up to 1.1 eV off; no alloy or metallic compound was checked, and of magnetic compounds only two oxides, whose O vacancies were 0.3 and 0.9 eV too high."}, "notes": ["It is in a supercell of 48 atoms that repeats every 9.7 Å.", "In the compound the chemical potential of Nb is at most its element's, and wherever it is lower, the vacancy costs less by as much."], "values": {"formation_energy_with_its_atom_put_in_its_element_eV": 2.77, "the_same_with_no_atom_moved_eV": 2.91, "element_as": "bcc Nb (space group Im-3m)", "change_of_net_moment_muB": 0.0}, "structure": {"cell": {"a": 2.827, "b": 3.93, "c": 8.41}, "sites": [["Nb", "2a", 0, 0, 0], ["Pd", "4i", 0, 0, 0.3336]], "relaxed_in": "r²SCAN", "starting_structure": "a calculated one from the Materials Project"}, "ground_state": {"method": "r²SCAN", "program": "dft", "energy_above_hull_meV_per_atom": 0, "magnetic_order": "none"}, "notes_on_the_results": {"notes": ["Relaxing moves the nearest atoms: 10 Pd by 0.02 Å inwards on average; 2 Nb by 0.18 Å inwards on average.", "A learned potential (PET-OMat) gave DFT its first guess, and found no other low minimum by pushing the atoms around this vacancy."]}, "run_times": {"this_property": ["The learned potential PET-OMat, relaxations of a supercell with a vacancy (47 atoms, 1 defect position): 27 s on 16 vCPUs (AMD EPYC).", "r²SCAN relaxation in a fixed cell, 2 runs (3×3×3 k-mesh, 4 steps): 20 s (47 atoms) and 23 s (48 atoms) on 16 vCPUs (AMD EPYC).", "r²SCAN single point, 5 runs: from 14 s (3 atoms, 3,072 k-points) to 62 s (47 atoms, 192 k-points) on 16 vCPUs (AMD EPYC), summing to 2.9 min.", "r²SCAN single point (3 atoms, 432 k-points): 4 s on 4 vCPUs (AMD EPYC).", "Together these used 65 vCPU-minutes.", "Its runs, timed or not, include those on the perfect crystal, but not any shared ones behind its element's energy."]}}